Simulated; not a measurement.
{"property": "cleavage", "host": "Ni3Ge", "host_structure": "L1₂", "plane": "(1 1 1)", "series": ["The cleavage of L1₂ Ni3Ge", "The cleavage of L1₂ crystals on (1 1 1)"], "definition": "The work of separation is the energy to part the crystal at a cut, per unit area, and so is the sum of the two new faces' energies. The rigid one moves the two sides apart with no atom relaxed, and the traction is its slope with the opening. The cut is the one with the lowest relaxed work that was found in the plane's own cell, and the lowest work also counts any wider cell that was searched. Griffith's toughness is the stress intensity at which a sharp mode-I crack on this plane releases the lowest work, by anisotropic elasticity in plane strain. It is given as a range over the directions of the crack's front. It leaves out lattice trapping and plastic flow, so a ductile metal's real toughness is far higher. The z axis is the plane's normal, so a slab's upper face is (1 1 1).", "method": "r²SCAN in VASP 6.6.1 (a patched build), on 32 atoms that are 16.3 Å thick, in a cell of 4.99 × 4.99 Å at 60°, with about 12.5 Å of vacuum once they're apart. The learned potential PET-MAD ranked 4 cuts of the plane's own cell, and searched the lowest for other forms, in 38 relaxations from shakes and bursts of heat. It searched 1 doubled cell likewise, for reconstructions and stepped cuts, in 129 more. r²SCAN then relaxed the starts that are listed, and every value and structure here is DFT's. No atom was added or removed, and a reconstruction of a longer period would be missed. Proposed forms in which a layer peels off were left out, since in a metastable crystal they begin another phase. So were clean faces on which the search's heat or hard shakes had put an atom on another element's site, or sunk one metal below another, which takes diffusion. The slab's middle, with 8 of its atoms, was held as in the crystal. The rest was relaxed on 36 k-points, and the energy is on 100 k-points, with Methfessel–Paxton smearing of 0.2 eV and, where its faces differ, a dipole correction. A relaxation had that only if the slab has a gap and its two vacuum levels differ by over 1 eV. The closed cell has the same points in the plane, and its cut was opened by lengthening its third vector, with fewer points along that as it opens, which can move the curve's tail by up to 3% of the work. All values are from plane waves to 600 eV and the PAW datasets Ni_sv_GW and Ge_d_GW. Stresses were corrected for the basis's Pulay stress. Moments, parallel on each face, were tried on any d elements among the atoms that lose bonds. A magnetic state is given if it's over 4 meV lower, so where moments are just setting in, a traction can be too high by a few per cent of the peak. PBEsol and RPBE repeated the key energies, and the traction at r²SCAN's peak, as single points on its structures, strained to their own lattices. The other functionals had the starting moments of r²SCAN's magnetic states, and tried no others. Bader's charges are from critic2. Neighbours are listed out to 3.05 Å, or to 1.22 times the nearest one's distance if that is more, and gaps are those on the k-mesh. There is no spin–orbit coupling, zero-point motion or temperature.", "known_errors": "The main method missed its check against published measurements, most of them taken from abstracts or at second hand: Griffith's toughness was off by 64% (1.3 MPa√m) at the median of 12 measured planes of metallic crystals, and too low in 9, as plastic flow adds to the real one, and the order was right in 60% of the pairs whose measurements differ by over 30%. The plane of lowest toughness was one that is seen to cleave most readily in 36 of 47 crystals. In a sample of planes, a finer k-mesh or a thicker slab moved the work by under 1%, but by 3% where a face reconstructs deeply. Single points in a second code, our DFT code, on the same structures gave most works within 2%, and all within about 4%. With dispersion a slab still attracts its images: twice the vacuum raised such functionals' works by up to 0.013 J/m², which is 3% of a layered crystal's. A harder search of the wider cells was then added wherever a wider form competes, except in metallic elements, but such a plane may have a still lower one. The traction is that of the cut of the lowest rigid work, and on the learned potential another cut's peak is over 10% lower in 4% of planes.", "doubts": ["Some of these results are doubtful; see the notes after them."], "rigid_work_of_separation_J_per_m2": {"r2SCAN": 3.71, "PBEsol": 3.99, "RPBE": 2.88, "r2SCAN+rVV10": null}, "relaxed_work_of_separation_J_per_m2": {"r2SCAN": 3.64, "PBEsol": 3.95, "RPBE": 2.84, "r2SCAN+rVV10": null}, "agreement_on_the_lowest_work": "The methods span 1.11 J/m², or 32% of their mean size.", "peak_traction_GPa": {"r2SCAN": 28.5, "PBEsol": 29.2, "RPBE": 22.9, "r2SCAN+rVV10": null}, "agreement_on_the_traction": "The methods span 6.3 GPa, or 23% of their mean size.", "opening_at_the_peak_r2SCAN_ang": 0.45, "Griffith_toughness_r2SCAN_MPa_sqrt_m": [1.02, 1.02], "stiffness_along_the_normal_r2SCAN_GPa": 375, "cut": {"bonds_broken_in_the_cell": "6 Ni–Ni of 2.50 Å, 6 Ni–Ge of 2.50 Å", "outermost_atoms": "3 Ni + 1 Ge on both faces", "gap_between_its_atomic_planes_ang": 2.04, "bonds_broken_per_nm2": 55.5, "rigid_work_per_broken_bond_r2SCAN_eV": 0.42}, "perfect_crystal_r2SCAN": {"space_group": "Pm-3m (221)", "conventional_cell_to_which_the_indices_refer": {"a_ang": 3.532}, "atoms": [{"element": "Ni", "neighbours_ang": "4 Ge at 2.497, 8 Ni at 2.497", "bader_charge_e": -0.08}, {"element": "Ge", "neighbours_ang": "12 Ni at 2.497", "bader_charge_e": 0.25}]}, "rigid_opening_r2SCAN": {"columns": ["opening_ang", "energy_J_per_m2", "traction_GPa", "largest_moment_muB"], "rows": ["0 | 0.0 | 0.09 | –", "0.15 | 0.155 | 17.8 | –", "0.3 | 0.495 | 25.3 | –", "0.45 | 0.898 | 28.5 | 0.12", "0.6 | 1.309 | 26.7 | 0.12", "0.8 | 1.806 | 22.6 | 0.12", "1.05 | 2.316 | 18.3 | –", "1.4 | 2.839 | 11.8 | –", "1.9 | 3.283 | 6.06 | 0.27", "2.6 | 3.551 | 2.5 | 0.33", "3.6 | 3.671 | 1.02 | 0.33", "apart | 3.71 | – | 0.33"]}, "starts_on_the_coarser_mesh_r2SCAN": [{"start": "the rigid cut", "work_J_per_m2": 3.72}, {"start": "a trial of moments", "work_J_per_m2": 3.64, "ended": "as the one given"}, {"start": "a shake of the best", "work_J_per_m2": 3.64}], "relaxed_slab_r2SCAN": {"work_function_eV": 4.91, "moment_muB_per_cell": 3.73, "outermost_atoms_of_either_face": [{"element": "Ge", "depth_ang": 0.0, "moved_outwards_ang": 0.1, "moved_sideways_ang": 0.0, "neighbours_ang": "6 Ni at 2.502, 3 Ni at 2.577", "bader_charge_e": 0.09, "moment_muB": -0.02}, {"element": "Ni", "depth_ang": 0.15, "moved_outwards_ang": -0.05, "moved_sideways_ang": 0.0, "neighbours_ang": "1 Ge at 2.456, 2 Ni at 2.461, 4 Ni at 2.497, 2 Ge at 2.502", "bader_charge_e": -0.06, "moment_muB": 0.28}, {"element": "Ni", "depth_ang": 2.14, "moved_outwards_ang": 0.0, "moved_sideways_ang": 0.0, "neighbours_ang": "2 Ni at 2.461, 4 Ni at 2.492, 3 Ge at 2.499, 2 Ni at 2.505, 1 Ge at 2.577", "bader_charge_e": -0.06, "moment_muB": 0.22}, {"element": "Ge", "depth_ang": 2.14, "moved_outwards_ang": 0.0, "moved_sideways_ang": 0.0, "neighbours_ang": "3 Ni at 2.456, 9 Ni at 2.496", "bader_charge_e": 0.28, "moment_muB": -0.01}], "structure": {"cell_ang": [[4.994, 0.0, 0.0], [2.497, 4.325, 0.0], [0.0, 0.0, 26.8]], "atoms_ang": ["Ni 3.747 0.720 6.297", "Ni 2.497 2.885 6.297", "Ni 1.247 0.720 6.297", "Ge 4.994 2.884 6.149", "Ni 6.239 2.165 8.288", "Ni 4.994 4.321 8.288", "Ni 3.750 2.165 8.288", "Ge 7.492 4.325 8.286", "Ni 8.738 3.606 10.324", "Ni 7.492 5.764 10.324", "Ni 6.246 3.606 10.324", "Ge 9.989 5.767 10.331", "Ni 11.237 5.046 12.367", "Ni 9.989 7.209 12.367", "Ni 8.740 5.046 12.367", "Ge 12.486 7.209 12.367", "Ni 13.735 6.488 14.406", "Ni 12.486 8.651 14.406", "Ni 11.237 6.488 14.406", "Ge 14.983 8.651 14.406", "Ni 16.234 7.928 16.449", "Ni 14.983 10.095 16.449", "Ni 13.732 7.928 16.449", "Ge 17.480 10.092 16.442", "Ni 18.733 9.369 18.485", "Ni 17.480 11.539 18.485", "Ni 16.228 9.369 18.485", "Ge 19.978 11.534 18.487", "Ni 21.225 10.814 20.476", "Ni 19.978 12.974 20.476", "Ni 18.731 10.814 20.476", "Ge 22.475 12.976 20.623"]}}, "notes_on_the_results": {"doubts": ["From either of two starts, a single point for PBEsol's value kept under half the moments of the state that it repeats, so it may be another magnetic state's.", "From either of two starts, a single point for RPBE's value kept under half the moments of the state that it repeats, so it may be another magnetic state's.", "r²SCAN+rVV10 gave no result. Its run crashed, or ran out of time or memory.", "r²SCAN gave the host's atoms at the faces moments of up to 0.33 μB, though the crystal isn't a magnet. It tends to overstate metals' magnetism."]}, "run_times": ["r²SCAN relaxation of the crystal, in VASP (4 atoms): 525 s on 16 vCPUs (Intel Xeon).", "a search of cuts and their faces on the learned potential PET-MAD (32 atoms): 143 s on 16 vCPUs (AMD EPYC).", "r²SCAN relaxation of a slab, in VASP, 3 runs (32 atoms): 2,265 to 4,967 s each on 32 vCPUs (AMD EPYC).", "r²SCAN relaxation of a slab, from a shake, in VASP (32 atoms): 10,209 s on 32 vCPUs (Intel Xeon).", "r²SCAN single point of the closed cell, in VASP (32 atoms): 1,386 s on 32 vCPUs (AMD EPYC).", "r²SCAN single point of a slab, in VASP, 2 runs (32 atoms): 2,666 to 4,053 s each on 32 vCPUs (AMD EPYC).", "r²SCAN single point of a partly opened cut, in VASP, 10 runs (32 atoms): 1,418 to 11,666 s each on 32 vCPUs (AMD EPYC, Intel Xeon).", "PBEsol relaxation of the crystal, in VASP (4 atoms): 107 s on 16 vCPUs (AMD EPYC).", "PBEsol single point of the closed cell, in VASP (32 atoms): 1,354 s on 32 vCPUs (AMD EPYC).", "PBEsol single point of a slab, in VASP, 4 runs (32 atoms): 1,455 to 2,721 s each on 32 vCPUs (AMD EPYC, Intel Xeon).", "PBEsol single point of a partly opened cut, in VASP, 2 runs (32 atoms): 3,220 to 4,353 s each on 32 vCPUs (AMD EPYC).", "RPBE relaxation of the crystal, in VASP (4 atoms): 72 s on 16 vCPUs (AMD EPYC).", "RPBE single point of the closed cell, in VASP (32 atoms): 1,297 s on 32 vCPUs (Intel Xeon).", "RPBE single point of a slab, in VASP, 4 runs (32 atoms): 1,769 to 5,823 s each on 32 vCPUs (AMD EPYC, Intel Xeon).", "RPBE single point of a partly opened cut, in VASP, 2 runs (32 atoms): 1,796 to 5,127 s each on 32 vCPUs (AMD EPYC, Intel Xeon).", "r²SCAN+rVV10 single point of the closed cell, in VASP (32 atoms): 1,344 s on 32 vCPUs (AMD EPYC).", "r²SCAN+rVV10 single point of a slab, in VASP, 2 runs (32 atoms): 2,528 to 3,708 s each on 32 vCPUs (AMD EPYC).", "a single point, in VASP, with no result as it passed its time limit: 36,004 s on 32 vCPUs (AMD EPYC).", "a search of faces in a wider cell on the learned potential PET-MAD (64 atoms): 611 s on 16 vCPUs (Intel Xeon).", "r²SCAN phonons and stiffness of the unstrained crystal, in VASP (32 atoms): 5,849 s on 32 vCPUs (AMD EPYC)."]}